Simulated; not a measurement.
{"formula": "YFe2Al3", "space_group": "Cmcm", "property": "electric field gradients and quadrupole couplings", "method": {"name": "r²SCAN", "program": "dft", "known_error": "In our tests on 74 crystals, none a known magnet or with a U, 83 quadrupole couplings lay typically 10% from the measured ones, but small ones can be far off, and in four salts with nearly degenerate d orbitals Fe's Mössbauer splittings were mostly 1.6 to 3 times too large."}, "notes": ["The gradients are for atoms at rest. Vzz is the tensor's principal value of largest size. A coupling is the size of eQVzz/h, for the isotope's tabulated quadrupole moment Q (Stone, IAEA, INDC(NDS)-0833, 2021). A site's number counts its element's sites in the structure's order.", "The gradients are those of the magnetic state, whose order, uneven filling of the orbitals or slight distortion can give a site a gradient or an asymmetry that the structure's symmetry forbids. Where it makes a site's atoms differ, the largest is given. An NQR line leaves out the hyperfine field of that order, which would split it.", "The remaining notes are on the crystal's structure and ground state.", "r²SCAN puts the magnetic metals Cr, Fe and Co too low in energy beside many of their compounds, so one that has been made can seem unstable, most of all where that element is among its competing phases.", "r²SCAN can give a metal moments that are too large, or that the real one lacks, and can choose the wrong order."], "caution": "Some of these results are doubtful; see the notes after them.", "values": {"sites": {"Y": {"Vzz_1e21_V_per_m2": -8.96, "asymmetry": 0.1}, "Fe": {"Vzz_1e21_V_per_m2": -3.52, "asymmetry": 0.08}, "Al1": {"Vzz_1e21_V_per_m2": -3.12, "asymmetry": 0.8, "Vzz_axis": "along a", "isotope": "27Al", "quadrupole_coupling_size_MHz": 11.1, "highest_NQR_line_MHz": 3.02}, "Al2": {"Vzz_1e21_V_per_m2": -3.43, "asymmetry": 0.58, "Vzz_axis": "at 35° to its shortest bond (to Fe)", "isotope": "27Al", "quadrupole_coupling_size_MHz": 12.2, "highest_NQR_line_MHz": 3.44}}}, "structure": {"cell": {"a": 9.643, "b": 8.248, "c": 5.047}, "sites": [["Y", "4c", 0, 0.1613, 0.25], ["Fe", "8e", 0.2786, 0, 0], ["Al", "4c", 0, 0.5413, 0.25], ["Al", "8g", 0.1945, 0.7662, 0.25]], "relaxed_in": "r²SCAN", "starting_structure": "a calculated one from the Alexandria database"}, "ground_state": {"method": "r²SCAN", "program": "dft", "energy_above_hull_meV_per_atom": 95, "magnetic_order": "ferromagnetic", "kind_of_order_is_decided_in_this_method": false}, "notes_on_the_results": {"notes": ["By Löwdin's projections, Al1's p orbital along the axis of Vzz holds 0.92 electrons, and the two across it 0.77 each on average; Al2's p orbital along the axis of Vzz holds 0.94 electrons, and the two across it 0.77 each on average. These counts move charge from anions to cations, so they compare only between sites with like neighbours, and to about 0.03 electron. In our tests an imbalance of under 0.2 electron followed the gradient poorly.", "At Y and Fe, a coarser mesh of k-points may change the gradient by up to a quarter, or by 0.04 × 10²¹ V/m² where it is small.", "Where the asymmetry is near 1, Vzz's sign and axis say little.", "The remaining notes are on the crystal's structure and ground state.", "The magnetic order is undecided, since the lowest states are too close to rank with confidence."]}, "run_times": {"this_property": ["r²SCAN single point with electric field gradients, 2 runs (12 atoms, spin-polarised): 26 s (448 k-points) and 46 s (1,000 k-points) on 16 vCPUs (AMD EPYC).", "r²SCAN single point (12 atoms, 448 k-points, spin-polarised): 21 s on 16 vCPUs (AMD EPYC).", "Together these used 25 vCPU-minutes."]}}